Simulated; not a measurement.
{"formula": "YTaB4", "space_group": "P6/mmm", "property": "electron–phonon coupling and superconductivity", "method": {"name": "Harmonic phonons and their coupling to the electrons by linear response in r²SCAN, without spin–orbit coupling, and then the isotropic Eliashberg equations, with an assumed μ* of 0.13, the conventional value (arXiv:cond-mat/9604124), which we take at the phonons' root mean square energy", "program": "dft", "known_error": "In our tests on 39 superconductors it gave 0.3 to 5.5 times the measured transition temperature, and typically 1.3 times, on 20 its λ was typically 1.5 times the value inferred from experiment, and a few metals that hardly superconduct, or don't, got transitions of up to 12 K."}, "notes": ["The mesh of phonons stands for a supercell 13 Å wide. The electrons' smearing of 0.4 eV, with which the phonons were calculated, can hide a weak charge-density wave. For the sums over the Fermi surface, the phonons and their coupling were interpolated onto a much denser mesh.", "Spin–orbit coupling is left out, which may matter with Ta.", "A transition temperature of zero means that none was found down to 0.1 K."], "values": {"electron_phonon_coupling_lambda": 0.21, "lambda_by_the_element_that_moves": {"Y": 0.04, "Ta": 0.07, "B": 0.11}, "three_lowest_branches_share_of_lambda_percent": 32, "most_strongly_coupled_share_of_the_zone_that_gives_half_of_lambda_percent": 36, "superconducting_temperature_K": 0.0, "superconducting_temperature_at_other_mu_star_K": {"0.10": 0, "0.16": 0}, "superconducting_temperature_anisotropic_K": 0.0, "sommerfeld_coefficient_with_phonon_enhancement_mJ_per_K2_per_mol_of_formula_units": 2.4, "states_of_both_spins_at_fermi_level_per_eV_per_atom": 0.14, "plasma_energy_eV": 4.7, "root_mean_square_fermi_speed_1e6_m_per_s": 0.78, "coupling_weighted_logarithmic_mean_phonon_energy_meV": 40, "coupling_weighted_root_mean_square_phonon_energy_meV": 56, "lambda_times_mean_square_phonon_energy_meV2": 660, "phonon_energy_below_which_half_of_lambda_lies_meV": 50, "highest_phonon_energy_meV": 99}, "structure": {"cell": {"a": 3.139, "c": 7.26}, "sites": [["Y", "1a", 0, 0, 0], ["Ta", "1b", 0, 0, 0.5], ["B", "4h", "1/3", "2/3", 0.2728]], "relaxed_in": "r²SCAN", "starting_structure": "a calculated one from the Open Quantum Materials Database"}, "ground_state": {"method": "r²SCAN", "program": "dft", "energy_above_hull_meV_per_atom": 0, "magnetic_order": "none"}, "notes_on_the_results": {"notes": ["With an eighth of the points on the mesh for the Fermi surface, λ comes out within 1%. The full mesh's density of states is within 3% of the converged one. The phonons' own mesh wasn't refined."]}, "run_times": {"this_property": ["r²SCAN single point, 2 runs (6 atoms): 4 s (256 k-points) and 4 s (1,792 k-points) on 4 vCPUs (Intel Xeon 6975P-C).", "r²SCAN relaxation (6 atoms, 720 k-points, 4 steps): 7 s on 4 vCPUs (Intel Xeon Platinum 8175M).", "r²SCAN DFPT electron–phonon coupling with its ground state, Boltzmann resistivity and Eliashberg equations (6 atoms, 864 k-points, 32-point q-mesh, 10,976-point fine k- and q-mesh): 15 min on 16 vCPUs (Intel Xeon).", "Together these used 3.9 vCPU-hours."]}}